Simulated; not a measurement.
{"formula": "C9H12O4", "space_group": "P-1", "property": "electric field gradients and quadrupole couplings", "method": {"name": "r²SCAN+rVV10", "program": "dft", "known_error": "In our tests on 74 crystals, 83 quadrupole couplings of various elements lay typically 10% from the measured ones, and within 25% four times in five, though small ones can be far off."}, "notes": ["The gradients are for atoms at rest. Vzz is the tensor's principal value of largest size. A coupling is the size of eQVzz/h, for the isotope's tabulated quadrupole moment Q (Stone, IAEA, INDC(NDS)-0833, 2021). A site's number counts its element's sites in the structure's order.", "Our tests had no ²H. Where water or a CH₃, NH₃ or NH₄ group turns, a measured coupling is an average, and can be far smaller.", "The remaining notes are on the crystal's structure and ground state.", "In a crystal of molecules, the gap in r²SCAN+rVV10 was typically 35 to 45% narrower than by G₀W₀ in our tests."], "caution": "Some of these results are doubtful; see the notes after them.", "structure": {"cell": {"a": 6.421, "b": 6.846, "c": 10.689, "alpha": 75.34, "beta": 85.48, "gamma": 71.15}, "sites": [["C", "2i", 0.0326, 0.4143, 0.2242], ["C", "2i", 0.0526, 0.4164, 0.7018], ["C", "2i", 0.0661, 0.7631, 0.7373], ["C", "2i", 0.1783, 0.4263, 0.1291], ["C", "2i", 0.3057, 0.3265, 0.7066], ["C", "2i", 0.3166, 0.671, 0.7492], ["C", "2i", 0.3883, 0.1845, 0.6122], ["C", "2i", 0.3899, 0.1858, 0.8398], ["C", "2i", 0.4076, 0.5088, 0.6678], ["H", "2i", -0.0193, 0.2882, 0.7364], ["H", "2i", 0.0004, 0.878, 0.7965], ["H", "2i", 0.0072, 0.4873, 0.5999], ["H", "2i", 0.0245, 0.8479, 0.6361], ["H", "2i", 0.2422, 0.5596, 0.1011], ["H", "2i", 0.2374, 0.3017, 0.0773], ["H", "2i", 0.3462, 0.9605, 0.9753], ["H", "2i", 0.3631, 0.5967, 0.8505], ["H", "2i", 0.3933, 0.7961, 0.7182], ["H", "2i", 0.365, 0.5875, 0.5662], ["H", "2i", 0.3541, 0.0201, 0.4349], ["H", "2i", 0.4135, 0.5565, 0.3242], ["O", "2i", 0.2704, 0.1765, 0.53], ["O", "2i", 0.2776, 0.0556, 0.8901], ["O", "2i", 0.4017, 0.9239, 0.3731], ["O", "2i", 0.4495, 0.808, 0.1082]], "relaxed_in": "r²SCAN+rVV10", "starting_structure": "a measured one from the Crystallography Open Database"}, "values": {"sites": {"C1": {"Vzz_1e21_V_per_m2": 2.82, "asymmetry": 0.66}, "C2": {"Vzz_1e21_V_per_m2": 1.31, "asymmetry": 0.59}, "C3": {"Vzz_1e21_V_per_m2": -0.6, "asymmetry": 0.24}, "C4": {"Vzz_1e21_V_per_m2": 2.33, "asymmetry": 0.43}, "C5": {"Vzz_1e21_V_per_m2": -1.07, "asymmetry": 0.56}, "C6": {"Vzz_1e21_V_per_m2": -0.67, "asymmetry": 0.89}, "C7": {"Vzz_1e21_V_per_m2": 3.94, "asymmetry": 0.76}, "C8": {"Vzz_1e21_V_per_m2": 3.92, "asymmetry": 0.75}, "C9": {"Vzz_1e21_V_per_m2": 1.36, "asymmetry": 0.47}, "H1": {"Vzz_1e21_V_per_m2": 2.74, "asymmetry": 0.04, "isotope": "2H", "quadrupole_coupling_size_MHz": 0.189, "highest_NQR_line_MHz": 0.144}, "H2": {"Vzz_1e21_V_per_m2": 2.76, "asymmetry": 0.02, "isotope": "2H", "quadrupole_coupling_size_MHz": 0.191, "highest_NQR_line_MHz": 0.144}, "H3": {"Vzz_1e21_V_per_m2": 2.71, "asymmetry": 0.03, "isotope": "2H", "quadrupole_coupling_size_MHz": 0.187, "highest_NQR_line_MHz": 0.141}, "H4": {"Vzz_1e21_V_per_m2": 2.69, "asymmetry": 0.01, "isotope": "2H", "quadrupole_coupling_size_MHz": 0.186, "highest_NQR_line_MHz": 0.14}, "H5": {"Vzz_1e21_V_per_m2": 2.88, "asymmetry": 0.06, "isotope": "2H", "quadrupole_coupling_size_MHz": 0.199, "highest_NQR_line_MHz": 0.153}, "H6": {"Vzz_1e21_V_per_m2": 2.97, "asymmetry": 0.06, "isotope": "2H", "quadrupole_coupling_size_MHz": 0.206, "highest_NQR_line_MHz": 0.157}, "H7": {"Vzz_1e21_V_per_m2": 2.29, "asymmetry": 0.15, "isotope": "2H", "quadrupole_coupling_size_MHz": 0.158, "highest_NQR_line_MHz": 0.125}, "H8": {"Vzz_1e21_V_per_m2": 2.74, "asymmetry": 0.01, "isotope": "2H", "quadrupole_coupling_size_MHz": 0.189, "highest_NQR_line_MHz": 0.142}, "H9": {"Vzz_1e21_V_per_m2": 2.85, "asymmetry": 0.02, "isotope": "2H", "quadrupole_coupling_size_MHz": 0.197, "highest_NQR_line_MHz": 0.149}, "H10": {"Vzz_1e21_V_per_m2": 2.69, "asymmetry": 0.03, "isotope": "2H", "quadrupole_coupling_size_MHz": 0.186, "highest_NQR_line_MHz": 0.141}, "H11": {"Vzz_1e21_V_per_m2": 2.36, "asymmetry": 0.15, "isotope": "2H", "quadrupole_coupling_size_MHz": 0.163, "highest_NQR_line_MHz": 0.129}, "H12": {"Vzz_1e21_V_per_m2": 2.75, "asymmetry": 0.03, "isotope": "2H", "quadrupole_coupling_size_MHz": 0.19, "highest_NQR_line_MHz": 0.144}, "O1": {"Vzz_1e21_V_per_m2": -13.3, "asymmetry": 0.27, "Vzz_axis": "at 86° to its shortest bond (to C)", "isotope": "17O", "quadrupole_coupling_size_MHz": 8.21, "highest_NQR_line_MHz": 2.43}, "O2": {"Vzz_1e21_V_per_m2": 12.3, "asymmetry": 0.09, "Vzz_axis": "at 46° to the line to its nearest atom, an H", "isotope": "17O", "quadrupole_coupling_size_MHz": 7.6, "highest_NQR_line_MHz": 2.27}, "O3": {"Vzz_1e21_V_per_m2": 12.5, "asymmetry": 0.14, "Vzz_axis": "at 45° to the line to its nearest atom, an H", "isotope": "17O", "quadrupole_coupling_size_MHz": 7.72, "highest_NQR_line_MHz": 2.31}, "O4": {"Vzz_1e21_V_per_m2": -13.3, "asymmetry": 0.3, "Vzz_axis": "at 86° to its shortest bond (to C)", "isotope": "17O", "quadrupole_coupling_size_MHz": 8.24, "highest_NQR_line_MHz": 2.43}}}, "ground_state": {"method": "r²SCAN+rVV10", "program": "dft", "energy_above_hull_meV_per_atom": 150, "magnetic_order": "none"}, "notes_on_the_results": {"notes": ["By Löwdin's projections, O1's p orbital along the axis of Vzz holds 1.80 electrons, and the two across it 1.49 each on average; O3's p orbital along the axis of Vzz holds 1.36 electrons, and the two across it 1.73 each on average; O4's p orbital along the axis of Vzz holds 1.80 electrons, and the two across it 1.49 each on average. These counts move charge from anions to cations, so they compare only between sites with like neighbours, and to about 0.03 electron. In our tests such counts followed large changes of a gradient, but not always those of about 10%.", "Where the asymmetry is near 1, Vzz's sign and axis say little.", "The remaining notes are on the crystal's structure and ground state.", "Its volume ends 9% smaller than in the measured structure from which it began. The calculation leaves out thermal and zero-point expansion."]}, "run_times": {"this_property": ["r²SCAN+rVV10 single point with electric field gradients (50 atoms, 90 k-points): 18 s on 16 vCPUs (AMD EPYC).", "r²SCAN+rVV10 single point (50 atoms, 90 k-points): 25 s on 16 vCPUs (AMD EPYC).", "Together these used 11 vCPU-minutes."]}}